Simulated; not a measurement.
{"formula": "Np2C3", "space_group": "I-43d", "property": "electric field gradients and quadrupole couplings", "method": {"name": "r²SCAN", "program": "dft", "known_error": "In our tests on 74 crystals, none a known magnet or with a U, 83 quadrupole couplings lay typically 10% from the measured ones, but small ones can be far off, and in four salts with nearly degenerate d orbitals Fe's Mössbauer splittings were mostly 1.6 to 3 times too large."}, "notes": ["The gradients are for atoms at rest. Vzz is the tensor's principal value of largest size.", "Spin–orbit coupling is left out, which can move the gradients at and beside Np. In our tests it moved some heavy elements' by next to nothing, and Bi's in Bi₂Se₃ by over half.", "The remaining notes are on the crystal's structure and ground state.", "A partly filled 5f shell has several states in r²SCAN, and a calculation can end in one that is up to 0.1 eV per atom above the lowest, with another gap and another ranking of the magnetic orders. In our tests, r²SCAN's volumes for metals with moments on uranium, plutonium or americium ran from 6% too small to 15% too large.", "The ground state's moments on neptunium are the spins alone, without the orbital moments that spin–orbit coupling brings. The real moments on neptunium, and their order, may be quite different, and in many such metals they vanish.", "DFT can miss strong correlation in the 5f bands of neptunium, so the real states at the Fermi level may be quite different.", "r²SCAN can give a metal moments that are too large, or that the real one lacks, and can choose the wrong order."], "caution": "The crystal's structure or ground state is in some doubt; see the notes after the results.", "values": {"sites": {"Np": {"Vzz_1e21_V_per_m2": null}, "C": {"Vzz_1e21_V_per_m2": -2.65, "asymmetry": 0.51, "Vzz_axis": "along ⟨100⟩ (towards a neighbouring C)"}}}, "structure": {"cell": {"a": 8.235}, "sites": [["Np", "16c", 0.0481, 0.0481, 0.0481], ["C", "24d", 0.291, 0, 0.25]], "relaxed_in": "r²SCAN", "starting_structure": "a calculated one from the Materials Project"}, "ground_state": {"method": "r²SCAN", "program": "dft", "energy_above_hull_meV_per_atom": 0, "magnetic_order": "antiferromagnetic"}, "notes_on_the_results": {"notes": ["In 10²¹ V/m², Vzz comes out as −32.8 (asymmetry 0.08) at Np. That isn't given as a value, since the f shell may be partly filled, and this calculation can't be relied on for which of its orbitals are filled.", "By Löwdin's projections, C's p orbital along the axis of Vzz holds 1.11 electrons, and the two across it 0.99 each on average. These counts move charge from anions to cations, so they compare only between sites with like neighbours, and to about 0.03 electron. In our tests an imbalance of under 0.2 electron followed the gradient poorly.", "The gradients are those of the magnetic state, whose order, uneven filling of the orbitals or slight distortion can give a site a gradient or an asymmetry that the structure's symmetry forbids. Where it makes a site's atoms differ, the largest is given. Vzz runs from −2.65 to −2.46 at C and from −32.8 to −31.0 at Np.", "The remaining notes are on the crystal's structure and ground state.", "In its magnetic order, a distortion strains the crystal by up to 0.8% and shifts atoms by up to 0.03 Å, which is averaged out in the structure that is given."]}, "run_times": {"this_property": ["r²SCAN single point with electric field gradients, 2 runs (20 atoms, spin-polarised): 6.2 min (7×7×7 k-mesh) and 10 min (9×9×9 k-mesh) on 16 vCPUs (AMD EPYC).", "r²SCAN single point (20 atoms, 7×7×7 k-mesh, spin-polarised): 5.6 min on 16 vCPUs (AMD EPYC).", "Together these used 5.8 vCPU-hours."]}}